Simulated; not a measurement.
{"formula": "InGa7N8", "space_group": "Cm", "property": "point defect", "of": {"defect": "Si on Ga's site", "site": ["Ga", "4b", 0.2498, 0.2524, 0.5026]}, "method": {"name": "DD-RSH-CAM supercell at one k-point, with the atoms held where r²SCAN left them after a search in PBEsol, and corrected for its size", "program": "VASP 6.6.1, with our DFT code for the band gap and the permittivities, and pydefect 0.10.1 for the correction", "known_error": "Seventeen donors' levels were 0.19 eV from measured ones on average, but the six deeper than 0.1 eV were 0.4 off and the worst 1.7."}, "notes": ["Charges from +1 to −1 were calculated, in a supercell of 64 atoms whose images lie 10.0 Å apart. There, at one mean-value k-point, away from Γ, VASP relaxed ten defect structures with PBEsol, and then, with r²SCAN, the best at each charge that the defect held. A relaxation stops, often at its first step in the second functional, once it is predicted to gain under 4 meV more in the first or 8 meV in the second, and that gain is counted. One that runs out of steps may have up to 50 meV left. The size correction (after Kumagai and Oba) uses a static permittivity of 10.0 to 11.0 by axis. Of three sites it is on the one that is lowest at a charge of +1, by 0.17 and 0.29 eV in PBEsol. Its other charges were started only there, and on another site its levels may differ. Of the five sites that Ga has, only three were calculated.", "A DX centre isn't ruled out, since the search has missed that deep state of charge −1 in other such donors. Only the nearest neighbours are listed, so longer bonds may be left out.", "A shallow level's depth isn't the hybrid's own, since the model takes its mass and permittivity from the study in r²SCAN.", "The remaining notes are on the crystal's structure and ground state.", "The gap in r²SCAN is typically 20 to 30% too narrow, by our tests."], "caution": "Some of these results are doubtful; see the notes after them.", "structure": {"cell": {"a": 10.509, "b": 6.455, "c": 7.669, "beta": 133.15}, "sites": [["In", "2a", 0, 0, 0], ["Ga", "2a", 0.0865, 0, 0.6668], ["Ga", "2a", 0.501, 0, 0.0054], ["Ga", "2a", 0.578, 0, 0.6665], ["Ga", "4b", 0.2498, 0.2524, 0.5026], ["Ga", "4b", 0.3363, 0.2496, 0.1729], ["N", "2a", 0.2018, 0, 0.0009], ["N", "2a", 0.2747, 0, 0.6686], ["N", "2a", 0.69, 0, 0.0039], ["N", "2a", 0.7544, 0, 0.6489], ["N", "4b", 0.0246, 0.2636, 0.1807], ["N", "4b", 0.4376, 0.2522, 0.5038]], "relaxed_in": "r²SCAN", "starting_structure": "an ordered model of a disordered alloy, made by putting other elements into a structure from the Materials Project or the Crystallography Open Database and relaxing it with the learned potential PET-OMat"}, "values": {"host_band_gap_eV": 3.06, "stable_charges": [1, 0], "transition_levels": [{"charges": "+1/0", "above_valence_band_eV": 3.04, "below_conduction_band_eV": 0.02, "kind": "shallow donor"}]}, "ground_state": {"method": "r²SCAN", "program": "our DFT code", "energy_above_hull_meV_per_atom": 30, "magnetic_order": "none"}, "notes_on_the_results": {"notes": ["VASP then ran DD-RSH-CAM on two of the defect's structures and on the perfect cell, with the atoms held. Those are the states that were stable in r²SCAN or might become so, and the hybrid hasn't tested any other charge. The valence-band top is the perfect cell's highest level, moved by r²SCAN's step from its k-point to the true top, and the gap of 3.1 eV is DD-RSH-CAM's by our DFT code. DD-RSH-CAM's share of exact exchange falls from 100% at short range to 18% at long range, which is the inverse of the crystal's electronic permittivity, and is half way between at 0.3 Å.", "As the Fermi level rises through the gap, the defect's charge goes from +1 to 0. (+1/0) is shallow: no deeper state of its electron was found, and a hydrogen-like model with a calculated band mass of 0.17 free-electron masses binds it by roughly 0.022 eV. No negative state was found to be stable in the gap.", "Counting from the valence-band top, the study from r²SCAN's energies, in HSE06's gap of 2.7 eV, has (+1/0) shallow, about 0.022 eV from the conduction-band bottom by a hydrogen-like model.", "At a charge of +1, it has 4 N at 1.76 to 1.80 Å, where Ga had 4 N at 1.93 to 1.97 Å.", "In DD-RSH-CAM some of the charge is in a band at a charge of 0, so that state is left out.", "These further numbers aren't settled. A state at a charge of 0 isn't counted, since some of the charge is in a band. If it is counted, then by DD-RSH-CAM's own states, at +1 and 0, (+1/0) lies 0.71 eV inside the conduction band. The energy of so spread an electron depends on the cell. At its one k-point, the perfect crystal's lowest empty level lies 1.31 eV above the conduction-band bottom, and the electron gains up to 0.35 eV by exchange with itself."]}, "run_times": {"this_property": ["Our DFT code, r²SCAN DFPT permittivity and Born charges with their ground state (16 atoms, 96 k-points, 336-point k-mesh for the density and further k-points of its own for the field's response): 64 s on 16 vCPUs (AMD EPYC).", "Our DFT code, RPA@r²SCAN dielectric matrix at one q-point with its ground state (16 atoms, 3 k-points, 792 empty bands, 150 eV screening cutoff): 16 s on 16 vCPUs (AMD EPYC).", "Our DFT code, DD-RSH-CAM single point (16 atoms, 45 k-points): 71 s on 16 vCPUs (AMD EPYC).", "Our DFT code, r²SCAN single point (16 atoms, 45 k-points): 10 s on 4 vCPUs (AMD EPYC).", "Our DFT code, HSE06 single point (16 atoms, 45 k-points): 62 s on 16 vCPUs (AMD EPYC).", "Our DFT code, r²SCAN single point with band energies (16 atoms, 100 k-points, bands at 4 k-points): 15 s on 4 vCPUs (AMD EPYC).", "Our DFT code, r²SCAN DFPT Γ-point phonons, permittivity and Born charges with their ground state (16 atoms, 96 k-points, 336-point k-mesh for the density and further k-points of its own for the field's response): 2.1 min on 16 vCPUs (AMD EPYC).", "pydefect, finite-size charge corrections, 10 runs: 2 s each on 4 vCPUs, summing to 20 s.", "Its runs, timed or not, include those on the perfect crystal, and the semilocal search for the defect's structures."]}}